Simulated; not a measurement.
{"formula": "La2PdSi2", "space_group": "C2/m", "property": "electric field gradients and quadrupole couplings", "method": {"name": "r²SCAN", "program": "our DFT code", "known_error": "In our tests on 74 crystals, 83 quadrupole couplings of various elements lay typically 10% from the measured ones, and within 25% four times in five, though small ones can be far off."}, "notes": ["The gradients are for atoms at rest. Vzz is the tensor's principal value of largest size. A coupling is the size of eQVzz/h, for the isotope's tabulated quadrupole moment Q (Stone, IAEA, INDC(NDS)-0833, 2021). A site's number counts its element's sites in the structure's order.", "The gradient at Pd is what is left of large parts that cancel. In our repeats of gradients over 0.3 × 10²¹ V/m² that passed our other checks, our DFT code's and VASP's sizes differed by over a quarter at 3 of 36 sites of Pd and 12 of 55 of Pt."], "caution": "Some of these results are doubtful; see the notes after them.", "structure": {"cell": {"a": 11.094, "b": 4.367, "c": 11.123, "beta": 117.57}, "sites": [["La", "4i", 0.1028, 0, 0.3987], ["La", "4i", 0.2902, 0, 0.8556], ["Pd", "4i", 0.4426, 0, 0.1875], ["Si", "4i", 0.0359, 0, 0.9143], ["Si", "4i", 0.3945, 0, 0.3917]], "relaxed_in": "r²SCAN", "starting_structure": "a calculated one from the Alexandria database"}, "values": {"sites": {"La1": {"Vzz_1e21_V_per_m2": -9.42, "asymmetry": 0.18, "Vzz_axis": "along c", "isotope": "139La", "quadrupole_coupling_size_MHz": 46.9, "highest_NQR_line_MHz": 10.0}, "La2": {"Vzz_1e21_V_per_m2": -6.43, "asymmetry": 0.11, "Vzz_axis": "at 25° to its shortest bond (to Si)", "isotope": "139La", "quadrupole_coupling_size_MHz": 32.0, "highest_NQR_line_MHz": 6.85}, "Pd": {"Vzz_1e21_V_per_m2": 17.6, "asymmetry": 0.13, "isotope": "105Pd", "quadrupole_coupling_size_MHz": 281, "highest_NQR_line_MHz": 83.9}, "Si1": {"Vzz_1e21_V_per_m2": 1.29, "asymmetry": 0.48}, "Si2": {"Vzz_1e21_V_per_m2": 2.86, "asymmetry": 0.17}}}, "ground_state": {"method": "r²SCAN", "program": "our DFT code", "energy_above_hull_meV_per_atom": 8, "magnetic_order": "none"}, "notes_on_the_results": {"notes": ["At Pd, Si1 and Si2, a coarser mesh of k-points may change the gradient by up to a quarter, or by 0.04 × 10²¹ V/m² where it is small."]}, "run_times": {"this_property": ["Our DFT code, r²SCAN single point with electric field gradients, 2 runs (10 atoms): 20 s (960 k-points) and 36 s (1,800 k-points) on 16 vCPUs (AMD EPYC)."]}}